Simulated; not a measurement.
{"formula": "La2Ni2Zn", "space_group": "Immm", "property": "electric field gradients and quadrupole couplings", "method": {"name": "r²SCAN", "program": "our DFT code", "known_error": "In our tests on 74 crystals, 83 quadrupole couplings of various elements lay typically 10% from the measured ones, and within 25% four times in five, though small ones can be far off."}, "notes": ["The gradients are for atoms at rest. Vzz is the tensor's principal value of largest size. A coupling is the size of eQVzz/h, for the isotope's tabulated quadrupole moment Q (Stone, IAEA, INDC(NDS)-0833, 2021).", "The gradient at Ni is less sure than the known error says. In our repeats of gradients over 0.3 × 10²¹ V/m² that passed our other checks, our DFT code's and VASP's sizes differed by over a quarter at 17 of 48 sites of Ni and 12 of 44 of Ir, against 4% of all others."], "caution": "Some of these results are doubtful; see the notes after them.", "structure": {"cell": {"a": 4.409, "b": 5.48, "c": 8.417}, "sites": [["La", "4i", 0, 0, 0.3033], ["Ni", "4g", 0, 0.2474, 0], ["Zn", "2b", 0, 0.5, 0.5]], "relaxed_in": "r²SCAN", "starting_structure": "a calculated one from the Materials Project"}, "values": {"sites": {"La": {"Vzz_1e21_V_per_m2": -8.2, "asymmetry": 0.68, "Vzz_axis": "along a", "isotope": "139La", "quadrupole_coupling_size_MHz": 40.9, "highest_NQR_line_MHz": 8.32}, "Ni": {"Vzz_1e21_V_per_m2": 6.18, "asymmetry": 0.01, "isotope": "61Ni", "quadrupole_coupling_size_MHz": 24.2, "highest_NQR_line_MHz": 12.1}, "Zn": {"Vzz_1e21_V_per_m2": 7.52, "asymmetry": 0.63, "isotope": "67Zn", "quadrupole_coupling_size_MHz": 22.2, "highest_NQR_line_MHz": 6.23}}}, "ground_state": {"method": "r²SCAN", "program": "our DFT code", "energy_above_hull_meV_per_atom": 3, "magnetic_order": "none"}, "notes_on_the_results": {"notes": ["At Ni and Zn, a coarser mesh of k-points may change the gradient by up to a quarter, or by 0.04 × 10²¹ V/m² where it is small."]}, "run_times": {"this_property": ["Our DFT code, r²SCAN single point with electric field gradients (5 atoms, 4,000 k-points): 10 s on 16 vCPUs (AMD EPYC).", "Our DFT code, r²SCAN single point with electric field gradients (5 atoms, 1,944 k-points): 48 s on 4 vCPUs (AMD EPYC).", "Together these used 5.9 vCPU-minutes."]}}